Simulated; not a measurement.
{"material": "amorphous SiO₂/largely crystalline HfO₂ with an oxide layer of 50% Nb and 50% Sc", "family": "dipole layers between amorphous silica and largely crystalline hafnia", "design": {"dopant": "Sc", "codopant": "Nb", "share": 50}, "added_cations_1e14_per_cm2": {"Nb": 3.63, "Sc": 3.63}, "method": "Learned potentials made this structure. NEP89 quenched the two films, and PET-MAD relaxed them, and then, with every mass set to 25 u, melted the middle of the stack at 5000 K, held it at 3200 K for 4.5 ps, cooled it to 1400 K in 9 ps and then to 100 K, and relaxed it. r²SCAN at 500 eV (PAW, Γ point, dipole correction) then relaxed it for up to 12 steps, towards 0.12 eV/Å. Atoms tagged 0 stayed where the potentials put them, and those tagged 2 moved as one body. The undoped stacks' and crystalline oxides' values were calculated beforehand in the DFT code, with the same PAW files. A threshold shift is the vacuum step of a blank, which is the same stack with a layer of HfO₂, less this stack's.", "check_against_measurements": "This method missed its check: for six elements, differences between mean shifts were 0.32 V off, where 0.25 was allowed and predicting no change gives 0.44. That supports a large change's direction, and not its size. The other quantities are unchecked. No measured shift was compared for Nb. Measured with Sc alone, in other stacks: −0.05 V for a whole film of its oxide, with fixed charge taken out (Adachi et al., ECS Transactions 11(4), 157, 2007).", "limits": "There is no silicon channel, gate metal or fixed charge, and the layer was put at the interface by hand. The potentials have no explicit long-range electrostatics. PET-MAD's energies favour large dipoles more than r²SCAN's do, so it probably exaggerates differences between layers. The slab's free faces can set its gap. The melt's height is fixed by an assumed volume for each oxide, which the added thickness mostly repeats.", "note": "This is one small glass. Its step scatters from glass to glass by 0.6 to 1.2 V, depending on the layer, so only the mean of many is a prediction. A state's shares are as the DFT code divides it among the atoms, and another division would give other shares.", "zero_of_the_shifts": "The blank only adds HfO₂ to HfO₂, which should shift nothing, yet its vacuum step lies 0.26 ± 0.05 V from that of the stack with no layer, for an unknown cause. So the zero of these shifts is unsure by about that much, and those from the blank were mostly more negative than the measured ones. This layer's mean shift is negative from the blank and positive from the stack with no layer, so the calculation doesn't show which way it moves a threshold.", "threshold_shift_of_all_cells_V": {"mean": -0.1, "standard_error": 0.065, "cells": 128, "mean_from_the_stack_with_no_layer": 0.164}, "r2SCAN": {"vacuum_step_hafnia_less_silica_eV": -1.145, "slab_gap_eV": 3.203, "highest_filled_state_shares": {"Si": 0.0, "O": 0.94, "Hf": 0.06, "Nb": 0.0, "Sc": 0.0}, "lowest_empty_state_shares": {"Si": 0.01, "O": 0.32, "Hf": 0.04, "Nb": 0.56, "Sc": 0.08}, "threshold_shift_V": -0.708, "largest_force_left_eV_per_angstrom": 0.139, "dopants": {"Nb": {"effective_coordination_number": 4.49, "oxygen_bond_angstrom": 1.905, "share_of_its_oxygens_on_Si": 0.28, "share_of_its_oxygens_on_Hf": 0.44}, "Sc": {"effective_coordination_number": 4.82, "oxygen_bond_angstrom": 2.071, "share_of_its_oxygens_on_Si": 0.21, "share_of_its_oxygens_on_Hf": 0.58}}, "Si_O_Si_bridges": 43, "oxygens_on_one_Si": 10, "O_O_bonds": 0}, "structure_from_the_learned_potentials": {"cell_angstrom": [10.5, 10.5, 29.0], "elements": "Si Si Si O O O O O Si O O O O O O O O O Si O Si O O O Si O O O O O Si O Si O O Si Si O Si Si Si O O O Si O O O Si O O Si O Si Si O O O O O O O O Si O O O Si Si O Si Si Hf O O Hf Hf O Hf O O O O O O Hf O Hf O Hf Hf O O Hf Hf O O O O Hf O O Hf O O O O Hf Hf Hf O Hf O O O O O Hf O O O O O Hf O Hf Hf O Hf O O O Hf O Hf O O O O O Hf O O O Nb O Sc Nb Nb O O O O Nb O Sc O Sc O O O O O O O Sc O O", "tags": "101000110010010110110100101010110101100011110110011011010001100101011000122122212221121222221212122211121121112211112121112121221111222221211121111111111111111111111111", "positions_angstrom": [[5.16, 7.713, 11.271], [5.356, 6.507, 5.817], [5.456, 1.709, 9.168], [4.18, 5.397, 5.656], [1.628, 4.806, 5.584], [1.114, 8.47, 7.751], [4.691, 2.684, 10.192], [5.486, 4.116, 12.273], [8.049, 5.33, 6.029], [6.78, 2.412, 8.482], [6.341, 1.658, 16.11], [6.089, 2.103, 5.965], [2.906, 4.525, 7.88], [2.944, 3.957, 11.826], [0.042, 10.028, 5.952], [7.99, 4.36, 11.723], [6.134, 6.555, 11.967], [6.75, 5.894, 5.224], [3.04, 5.573, 9.085], [5.443, 9.121, 12.019], [1.043, 8.726, 6.159], [5.572, 7.906, 9.71], [2.514, 9.02, 5.6], [9.442, 9.755, 8.285], [0.314, 1.777, 9.498], [4.476, 9.098, 7.503], [3.528, 7.518, 11.218], [7.927, 3.803, 6.537], [9.889, 9.518, 12.615], [8.487, 1.21, 6.734], [9.262, 3.952, 10.796], [9.536, 1.465, 12.881], [0.017, 8.71, 8.909], [1.364, 6.986, 12.444], [3.513, 2.834, 5.943], [1.528, 3.259, 11.506], [8.652, 0.093, 12.83], [0.571, 7.324, 5.498], [4.574, 1.642, 6.316], [4.758, 7.742, 8.337], [4.392, 3.967, 11.086], [9.424, 2.499, 10.017], [5.716, 0.399, 10.063], [0.126, 4.083, 11.72], [0.358, 5.767, 5.937], [1.525, 2.788, 9.933], [0.576, 0.501, 10.506], [5.62, 6.753, 7.4], [9.351, 6.058, 8.463], [1.767, 5.881, 10.063], [9.098, 4.962, 9.569], [4.083, 9.208, 5.922], [4.328, 5.176, 10.007], [2.096, 7.851, 13.62], [9.804, 0.37, 7.156], [9.551, 7.455, 9.213], [4.896, 7.964, 5.198], [0.142, 5.61, 7.558], [4.504, 1.344, 7.921], [7.674, 10.462, 11.583], [7.181, 5.126, 14.097], [0.369, 1.413, 7.861], [4.37, 0.25, 5.498], [6.773, 5.119, 12.534], [9.456, 5.36, 5.202], [6.403, 9.425, 16.553], [3.315, 7.041, 8.503], [1.914, 7.274, 10.934], [6.046, 0.089, 11.63], [8.207, 6.273, 7.349], [3.06, 4.377, 6.257], [7.349, 2.369, 6.946], [6.263, 7.703, 18.51], [9.772, 5.209, 23.746], [6.275, 8.016, 23.801], [7.896, 10.379, 19.757], [1.025, 9.167, 23.37], [9.774, 10.459, 23.747], [8.023, 3.916, 23.375], [2.602, 3.772, 19.777], [1.024, 7.697, 21.98], [1.022, 5.173, 21.788], [2.772, 5.209, 23.742], [1.531, 1.999, 12.56], [0.957, 3.956, 14.939], [2.774, 1.334, 22.272], [1.2, 1.056, 17.693], [8.026, 9.166, 23.375], [6.27, 2.766, 23.802], [6.273, 1.33, 22.277], [1.023, 3.917, 23.37], [8.021, 2.446, 21.988], [6.283, 3.86, 19.745], [2.774, 6.583, 22.272], [7.974, 5.046, 19.527], [4.532, 10.422, 21.789], [7.993, 1.09, 18.069], [2.774, 8.019, 23.797], [4.529, 5.174, 21.79], [4.524, 3.917, 23.372], [9.659, 3.722, 19.401], [2.679, 6.234, 20.156], [2.745, 2.224, 18.467], [8.024, 7.696, 21.986], [4.493, 4.113, 14.833], [9.753, 5.841, 16.243], [8.023, 5.17, 21.792], [2.757, 7.617, 18.615], [8.02, 0.178, 16.131], [1.02, 9.65, 16.147], [4.526, 7.698, 21.984], [9.771, 1.331, 22.274], [3.012, 1.202, 20.099], [1.03, 3.614, 17.706], [8.327, 8.718, 18.789], [6.423, 6.408, 20.113], [8.023, 10.421, 21.792], [6.236, 2.45, 18.178], [6.273, 5.207, 23.749], [6.167, 9.12, 19.94], [9.514, 9.329, 16.462], [5.826, 6.421, 16.103], [1.022, 10.422, 21.788], [9.936, 2.007, 18.212], [9.777, 8.019, 23.798], [4.377, 10.135, 19.753], [4.527, 9.167, 23.372], [1.021, 2.446, 21.981], [0.866, 4.93, 19.727], [4.413, 3.419, 18.044], [6.226, 1.179, 19.961], [1.016, 6.186, 18.188], [6.275, 6.581, 22.276], [4.524, 2.448, 21.982], [9.773, 6.582, 22.274], [6.274, 10.457, 23.751], [2.775, 10.46, 23.74], [7.853, 6.407, 17.916], [2.772, 2.769, 23.796], [2.251, 9.345, 12.85], [4.433, 4.856, 19.676], [2.901, 8.888, 20.047], [9.774, 2.769, 23.799], [9.642, 1.008, 19.974], [4.283, 5.851, 15.266], [9.485, 1.783, 16.123], [7.651, 5.347, 16.112], [0.916, 0.105, 12.42], [4.636, 10.24, 16.393], [5.624, 1.217, 12.695], [2.717, 5.874, 16.322], [7.565, 3.873, 17.526], [7.864, 10.428, 14.208], [0.941, 5.05, 16.4], [4.073, 0.908, 15.066], [5.325, 2.21, 14.359], [9.7, 6.272, 20.055], [0.069, 2.195, 14.453], [4.487, 8.797, 18.082], [4.532, 6.368, 18.416], [3.076, 9.3, 16.142], [1.074, 8.594, 17.887], [3.536, 7.108, 14.007], [1.154, 8.035, 14.906], [1.07, 8.506, 10.24], [9.764, 7.606, 17.969], [0.919, 0.422, 14.499], [4.382, 0.883, 17.943]]}, "structure_after_r2SCAN": {"cell_angstrom": [10.5, 10.5, 29.0], "elements": "Si Si Si O O O O O Si O O O O O O O O O Si O Si O O O Si O O O O O Si O Si O O Si Si O Si Si Si O O O Si O O O Si O O Si O Si Si O O O O O O O O Si O O O Si Si O Si Si Hf O O Hf Hf O Hf O O O O O O Hf O Hf O Hf Hf O O Hf Hf O O O O Hf O O Hf O O O O Hf Hf Hf O Hf O O O O O Hf O O O O O Hf O Hf Hf O Hf O O O Hf O Hf O O O O O Hf O O O Nb O Sc Nb Nb O O O O Nb O Sc O Sc O O O O O O O Sc O O", "tags": "101000110010010110110100101010110101100011110110011011010001100101011000122122212221121222221212122211121121112211112121112121221111222221211121111111111111111111111111", "positions_angstrom": [[5.083, 7.7, 11.277], [5.356, 6.507, 5.817], [5.429, 1.723, 9.16], [4.18, 5.397, 5.656], [1.628, 4.806, 5.584], [1.114, 8.47, 7.751], [4.674, 2.739, 10.149], [5.308, 4.076, 12.312], [8.049, 5.33, 6.029], [6.78, 2.412, 8.482], [5.812, 1.849, 15.781], [6.089, 2.103, 5.965], [2.906, 4.525, 7.88], [2.83, 3.937, 11.813], [0.042, 10.028, 5.952], [7.795, 4.264, 11.605], [6.037, 6.51, 11.93], [6.75, 5.894, 5.224], [2.982, 5.593, 9.078], [5.34, 9.104, 12.042], [1.043, 8.726, 6.159], [5.53, 7.906, 9.729], [2.514, 9.02, 5.6], [9.442, 9.755, 8.285], [0.266, 1.813, 9.456], [4.476, 9.098, 7.503], [3.462, 7.506, 11.253], [7.927, 3.803, 6.537], [9.728, 9.537, 12.386], [8.487, 1.21, 6.734], [9.127, 3.922, 10.732], [9.291, 1.497, 12.534], [0.017, 8.71, 8.909], [1.27, 7.017, 12.454], [3.513, 2.834, 5.943], [1.384, 3.301, 11.476], [8.478, 0.088, 12.535], [0.571, 7.324, 5.498], [4.574, 1.642, 6.316], [4.758, 7.742, 8.337], [4.268, 3.967, 11.06], [9.348, 2.506, 9.916], [5.461, 0.377, 10.03], [-0.031, 4.105, 11.677], [0.358, 5.767, 5.937], [1.433, 2.866, 9.898], [0.544, 0.526, 10.418], [5.62, 6.753, 7.4], [9.351, 6.058, 8.463], [1.71, 5.905, 10.056], [9.009, 4.976, 9.547], [4.083, 9.208, 5.922], [4.246, 5.202, 10.034], [1.804, 7.97, 13.675], [9.804, 0.37, 7.156], [9.56, 7.449, 9.214], [4.896, 7.964, 5.198], [0.142, 5.61, 7.558], [4.504, 1.344, 7.921], [7.481, 10.438, 11.315], [7.062, 5.006, 13.997], [0.369, 1.413, 7.861], [4.37, 0.25, 5.498], [6.638, 5.066, 12.459], [9.456, 5.36, 5.202], [5.73, 9.634, 16.047], [3.315, 7.041, 8.503], [1.858, 7.286, 10.961], [5.872, 0.073, 11.572], [8.207, 6.273, 7.349], [3.06, 4.377, 6.257], [7.349, 2.369, 6.946], [5.738, 7.754, 18.156], [9.128, 5.296, 23.392], [5.631, 8.103, 23.448], [7.26, 10.424, 19.414], [0.381, 9.254, 23.017], [9.13, 10.546, 23.393], [7.378, 4.004, 23.021], [2.006, 3.848, 19.465], [0.38, 7.784, 21.626], [0.378, 5.26, 21.434], [2.128, 5.296, 23.388], [1.344, 2.039, 12.502], [0.317, 4.052, 14.672], [2.13, 1.42, 21.918], [0.511, 1.166, 17.383], [7.381, 9.253, 23.021], [5.626, 2.854, 23.448], [5.628, 1.417, 21.923], [0.379, 4.004, 23.016], [7.377, 2.533, 21.635], [5.664, 3.922, 19.416], [2.13, 6.67, 21.918], [7.405, 5.04, 19.289], [3.888, 10.51, 21.435], [7.347, 1.106, 17.734], [2.13, 8.106, 23.443], [3.885, 5.26, 21.436], [3.88, 4.004, 23.018], [9.086, 3.793, 19.236], [2.187, 6.332, 19.765], [2.115, 2.306, 18.155], [7.38, 7.783, 21.632], [4.301, 4.463, 14.931], [9.173, 6.069, 16.009], [7.378, 5.257, 21.438], [2.126, 7.714, 18.24], [7.425, 0.263, 15.774], [0.344, 9.831, 16.008], [3.882, 7.784, 21.63], [9.127, 1.418, 21.921], [2.388, 1.258, 19.744], [0.375, 3.722, 17.447], [7.631, 8.748, 18.41], [5.599, 6.449, 19.718], [7.379, 10.508, 21.438], [5.647, 2.499, 17.898], [5.629, 5.294, 23.395], [5.554, 9.194, 19.61], [8.878, 9.425, 16.236], [5.64, 6.762, 15.963], [0.378, 10.509, 21.434], [9.229, 2.161, 17.9], [9.132, 8.106, 23.444], [3.768, 10.174, 19.391], [3.883, 9.254, 23.019], [0.377, 2.533, 21.627], [0.273, 4.989, 19.405], [3.816, 3.458, 17.749], [5.618, 1.252, 19.633], [0.398, 6.28, 17.921], [5.631, 6.668, 21.922], [3.88, 2.535, 21.629], [9.129, 6.669, 21.92], [5.63, 10.544, 23.397], [2.131, 10.547, 23.387], [7.333, 6.367, 17.769], [2.127, 2.856, 23.442], [2.07, 9.427, 12.876], [3.833, 4.941, 19.292], [2.271, 8.974, 19.672], [9.13, 2.856, 23.446], [8.975, 1.111, 19.634], [3.927, 6.105, 15.543], [8.866, 1.875, 15.8], [7.228, 5.374, 15.948], [0.75, 0.159, 12.341], [4.015, 10.483, 15.97], [5.467, 1.226, 12.618], [2.0, 5.967, 16.017], [7.206, 3.807, 17.37], [7.664, 10.434, 13.89], [0.336, 5.172, 16.107], [3.531, 1.203, 14.681], [4.926, 2.469, 14.07], [9.093, 6.367, 19.757], [-0.462, 2.28, 14.218], [3.937, 8.756, 17.747], [3.868, 6.231, 17.687], [2.418, 9.612, 15.995], [0.426, 8.687, 17.68], [3.245, 7.365, 14.235], [0.669, 8.188, 14.785], [1.057, 8.529, 10.242], [9.164, 7.61, 17.71], [0.461, 0.535, 14.336], [3.812, 0.97, 17.62]]}, "run_times": ["melt and quench of 2 cells with the learned potential PET-MAD, 64 runs (168 atoms): 2,104 to 5,550 s each on 4 vCPUs (AMD EPYC, Intel Xeon).", "r²SCAN relaxation, 128 runs (168 atoms): 101 to 1,248 s each on 16 vCPUs (AMD EPYC, Intel Xeon).", "HSE06 single point, 4 runs (168 atoms): 422 to 907 s each on 16 vCPUs (AMD EPYC, Intel Xeon)."]}